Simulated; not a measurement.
{"formula": "BaAg2SiSeS3", "space_group": "P1", "property": "large polarons", "method": {"name": "r²SCAN, by Fröhlich's model and Feynman's solution of it, from the band masses, the Born charges and the vibrations at Γ", "program": "dft", "known_error": "In our tests on six simple semiconductors and halides, the electrons' coupling lay within 20% of the value that follows from measurements in five (listed by Devreese, arXiv:cond-mat/0004497) and was half of it in CuCl (whose measured phonon we took from memory), and holes, edges of d or f bands and compounds of Pb, Bi or Po weren't tested."}, "notes": ["Spin–orbit coupling is left out. Where an edge is made of the levels of Se, other than s levels, it can change that carrier's mass severalfold, and the other values change with the mass.", "Masses are in electron masses, at the polar phonons' energy from each band edge, and α is the Fröhlich coupling. The model leaves out short-range forces, which can trap a carrier whatever its α.", "Here k is in the reciprocal vectors of the cell that is given.", "The remaining notes are on the crystal's structure and ground state.", "r²SCAN puts Cu's and Ag's filled d levels too high, so such a compound's gap is typically 0.6 to 1.1 eV too narrow, and can close."], "caution": "Some of these results are doubtful; see the notes after them.", "structure": {"cell": {"a": 6.281, "b": 6.321, "c": 6.324, "alpha": 112.42, "beta": 115.09, "gamma": 100.22}, "sites": [["Ag", "1a", 0, 0, 0], ["Ag", "1a", 0.4065, 0.3794, 0.0031], ["Ba", "1a", 0.1975, 0.6912, 0.4895], ["Si", "1a", 0.7175, 0.2086, 0.5144], ["Se", "1a", 0.3735, 0.8588, 0.1276], ["S", "1a", 0.0491, 0.1761, 0.514], ["S", "1a", 0.6756, 0.5319, 0.5027], ["S", "1a", 0.7337, 0.2253, 0.8648]], "relaxed_in": "r²SCAN", "starting_structure": "a calculated one from the Open Quantum Materials Database"}, "values": {"electron_frohlich_coupling": 1.23, "electron_polaron_binding_meV": 26, "electron_polaron_mass_m_e": 0.34, "hole_frohlich_coupling": 1.56, "hole_polaron_binding_meV": 34, "hole_polaron_mass_m_e": 0.59, "mean_longitudinal_polar_phonon_meV": 21}, "ground_state": {"method": "r²SCAN", "program": "dft", "energy_above_hull_meV_per_atom": 6, "magnetic_order": "none"}, "notes_on_the_results": {"notes": ["ε∞ is 5.81 and ε₀ is 11.9, and 1/ε∞ − 1/ε₀, as a mean over directions, is 0.0869. The longitudinal polar modes that screen most lie between 10 and 65 meV. One mean stands for them only roughly.", "Electrons, at Γ: the conductivity mass is 0.27, and α uses ⟨√m⟩² = 0.27. Summed over the polar modes, α is 1.23, and with a mean phonon of 21 meV the length √(ħ/2mω) is 25.6 Å. The polaron is bound by 26.4 meV, and its mass is 0.34.", "Holes, at the zone-boundary point k = (0.5, 0.5, −0.5): the conductivity mass is 0.44, and α uses ⟨√m⟩² = 0.45. Summed over the polar modes, α is 1.56, and with a mean phonon of 21 meV the length √(ħ/2mω) is 20.0 Å. The polaron is bound by 33.8 meV, and its mass is 0.59.", "With so narrow a calculated gap, ε∞ and a light band's mass can be far off, and the polarons' values with them."]}, "run_times": {"this_property": ["r²SCAN DFPT Γ-point phonons, permittivity and Born charges with their ground state (8 atoms, 96 k-points, further k-points of its own for the field's response): 66 s on 16 vCPUs (Intel Xeon).", "r²SCAN single point with band energies, 2 runs (8 atoms, 4×4×4 k-mesh, bands at 189 k-points): 10 to 16 s each on 16 vCPUs (AMD EPYC).", "Together these used 25 vCPU-minutes."]}}